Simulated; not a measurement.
{"formula": "AgCoPdO4", "space_group": "Imma", "property": "Bader charges", "method": {"name": "r²SCAN+U (U = 2.3 eV on Co), with Bader's analysis of the density", "program": "our DFT code", "known_error": "In our tests on over 100 crystals, our DFT code's and VASP's mean charges of an element differed by 0.01 e in the median, and by about 0.3 e at most, in perchlorates, where our DFT code's match a calculation with all the electrons."}, "notes": ["Sites are numbered by element in the order of the structure's list, and are given only where an element's atoms differ by 0.05 e or more.", "A Bader charge is not an oxidation state: in a salt it's usually smaller, and in an alloy it also counts how the atoms share the space.", "Our own script averages the atoms' charges, and gives any maximum of the density on a bond between two like atoms of a non-metal or metalloid to those atoms.", "The remaining notes are on the crystal's structure and ground state.", "r²SCAN+U puts Cu's and Ag's filled d levels too high, so such a compound's gap is typically 0.8 to 1.5 eV too narrow, and can close."], "values": {"mean_charges_e": {"Ag": 0.77, "Co": 1.5, "Pd": 1.39, "O": -0.92}, "charges_of_unlike_sites_e": {"O1": -0.95, "O2": -0.88}, "mean_basin_volumes_Å3": {"Ag": 17.8, "Co": 7.5, "Pd": 11.9, "O": 10.4}}, "structure": {"cell": {"a": 5.812, "b": 6.328, "c": 8.557}, "sites": [["Ag", "4e", 0, 0.25, 0.6513], ["Co", "4c", 0.25, 0.25, 0.25], ["Pd", "4a", 0, 0, 0], ["O", "8h", 0, 0.0536, 0.2347], ["O", "8i", 0.2202, 0.25, 0.0252]], "relaxed_in": "r²SCAN+U (U = 2.3 eV on Co)", "starting_structure": "a calculated one from the Alexandria database"}, "ground_state": {"method": "r²SCAN+U", "program": "our DFT code", "energy_above_hull_meV_per_atom": 37, "magnetic_order": "none"}, "run_times": {"this_property": ["Our DFT code, r²SCAN+U single point with Bader charges (14 atoms, 288 k-points): 41 s on 4 vCPUs (AMD EPYC)."]}}